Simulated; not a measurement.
{"fragment": "Si2H6", "formula": "Si2H6", "covered_by": "(EtCp)*, 3 in the cell, or 1.9 a nm²", "abbreviations": {"EtCp": "ethylcyclopentadienyl, C7H9"}, "face": "NiSi(111)", "about": "Part of a network of reactions for the thermal atomic layer deposition of NiSi on itself. The slab was cut from the crystal at rev-vdW-DF2's lattice (a = 5.156, b = 3.364, c = 5.600 Å), and is 8.2 Å thick, with its lowest 57% of atoms held and Ni and Si outermost. In rev-vdW-DF2 it had the lowest surface energy, by only 1 to 3%, of 39 endings of 9 low-index faces that aren't polar, each in its smallest cell, at chemical potentials midway between those of the film's equilibria with its two neighbouring solids. In rev-vdW-DF2's tests of this slab with Cl, CO and an adatom, a finer k-mesh than the energies' moved an energy of adsorption by up to 0.01 eV (0.8%), a wider cell (where the site was the same) by 0.009 eV (0.7%), and more held layers by 0.03 eV (2.3%), where the percentages are of those energies' mean size.", "method": "Plane-wave PAW DFT in our DFT code. rev-vdW-DF2 made the structures and vibrations, from starts that learned potentials proposed, and r²SCAN+rVV10, optB88-vdW and RPBE are single points on those structures. optB88-vdW is close kin to rev-vdW-DF2, so their agreement shows little. RPBE has no dispersion, so it binds large fragments too weakly, to the slab and to each other. A star marks what is adsorbed. Energies are electronic, with no zero-point energy unless they say so. PET-MAD ran with D3 dispersion. The slab is Ni56Si64, with its lowest 68 atoms held, in a cell of 1.54 nm² by 27.5 Å, with a dipole correction. Its k-mesh is 2×2 shifted for structures and 3×3 shifted for energies, which are extrapolated from a Gaussian smearing of 0.2 eV. Each energy had a search for lower electronic states. rev-vdW-DF2's also tested for a magnet, and the other methods have spin only where it found one. In a bond or a structure the slab's atoms are marked (s) and the layer's (l), and z is from the slab's highest atom under the layer alone. Atoms count as bonded within 1.22 times the sum of their covalent radii plus 0.1 Å, and hollows of different stacking aren't told apart. Wavenumbers are with the slab held still, so by the reduced mass the stretch of a bond to one of its atoms is too low, by up to about half where that atom is much the lighter. The layer is held still too, so the stretch of a heavy atom's bond to one of its light atoms can be several times too low. The layer's copies are spectators, and whatever the equation names is added to them. Every structure has that same count, which stay whole on the slab but are arranged anew, and its energy is taken against the layer alone, as its own search arranged it, which needn't be the lowest way. What is added can squeeze the spectators into the rest of a small cell, which can cost more than on a wide face at this coverage. Only a metal atom that is added, bare or in a complex, may bond to spectators, and not if one of its ligands is their like. Any other bond to one counts as another species, and so as another step. Whether such a layer would form, or last at a process's temperature, isn't tested here.", "the_layer_alone_in_rev-vdW-DF2": {"copies_by_their_bonds": {"C to 1 Si (×3)": 3}}, "known_errors": ["Against 9 binding energies of H, O and small molecules on Ru, Rh and Ir, derived from measurements, the mean absolute error was 0.33 eV (29% of the mean size) in rev-vdW-DF2, 0.49 (43%) in r²SCAN+rVV10, 0.33 (29%) in optB88-vdW and 0.29 (25%) in RPBE. In rev-vdW-DF2, all of them were too strong. RPBE's error is mostly that of NH₃ and two alkanes, which it binds too weakly or not at all. In rev-vdW-DF2, 7 differences between them of over 0.2 eV (0.61 on average) were 25% off, and 100% had the right sign. So rev-vdW-DF2 missed our pass mark (0.2 eV and 25%, with differences under 50% off and 85% right in sign). Trends between faces are barely tested. No measured case had a halogen, a precursor or a large ligand, or was on Mo or a compound.", "That check is of clean faces. Among spectators only two values were checked, water's binding among O on Ru and CO's barrier to burning among O on Rh (with 0.44 of a layer, against the measured 0.5), and the mean absolute error was 0.18 eV (20% of the mean size) in rev-vdW-DF2, 0.33 (37%) in r²SCAN+rVV10, 0.18 (21%) in optB88-vdW and 0.27 (30%) in RPBE. These are too few for a pass.", "A lower arrangement may exist. A fragment that is no step's reactant has seldom had such a start.", "Of 161 random states and tops on covered faces, a search twice as long from another seed found one lower by over 0.1 eV for 29 (18%), by 1.12 eV at most, and only a higher one for 25. It found one for 1 of the 2 that had none.", "In 14 random cases with no spin in the narrower cells, VASP's r²SCAN+rVV10 gave the saddles' heights over their two ends within 0.008 eV of this program's on average (1.0% of their mean size), and 0.04 eV at worst."], "search": "The learned potential PET-MAD relaxed 56 starts, and then 32 changes to the lowest. The starts brought the free molecule down onto the layer or into a hole in it, or took its poses from the clean face, so a lower form may lie behind a barrier. Some were set aside, as it broke up (2 starts). Another learned potential relaxed the lowest again. DFT relaxed 5 of the proposed structures.", "reaction": "Si2H6(g) → Si2H6*", "its_energy_eV": {"covered": {"rev-vdW-DF2": -0.46, "r²SCAN+rVV10": -0.44, "optB88-vdW": -0.6, "RPBE": 0.28, "range": "0.88 eV, 198% of their mean size (0.16 eV without RPBE)", "signs": "differ, but only by RPBE's"}, "clean": {"rev-vdW-DF2": -0.45, "r²SCAN+rVV10": -0.6, "optB88-vdW": -0.31, "RPBE": 0.38}}, "rise_from_the_clean_face_eV": {"rev-vdW-DF2": -0.01, "r²SCAN+rVV10": 0.16, "optB88-vdW": -0.29, "RPBE": -0.1, "range": "0.45 eV, 321% of their mean size (0.45 eV without RPBE)", "signs": "differ"}, "in_rev-vdW-DF2": {"bonded": "it lies clear of the slab", "bonded_on_the_clean_face": "Si to 2 Ni and 1 Si; H to 1 Ni (×2)", "bonds_to_the_slab_Å": "none, and the nearest contact is 3.26 Å", "own_bonds_Å": {"Si1–H2": 1.49, "Si1–H3": 1.5, "Si1–H4": 1.49, "Si1–Si5": 2.35, "Si5–H6": 1.49, "Si5–H7": 1.5, "Si5–H8": 1.49}, "bader_charge_e": -0.03, "bader_charges_e": {"Si1": 1.94, "H2": -0.65, "H3": -0.65, "H4": -0.65, "Si5": 1.93, "H6": -0.65, "H7": -0.65, "H8": -0.65}, "work_function_eV": {"the_layer_alone": 3.83, "with_it": 3.9}, "wavenumbers_cm-1": "34 47 53 60 78 139 185 357 365 417 597 605 799 876 889 905 917 921 2120 2136 2145 2154 2157 2163", "to_the_nearest_spectators_Å": ["H6–H(l) 2.31", "Si5–H(l) 3.37", "Si1–C(l) 3.86"], "structure_Å": "Si1 0.00 0.00 4.20; H2 -0.79 0.46 3.01; H3 0.00 1.08 5.23; H4 -0.67 -1.20 4.79; Si5 2.22 -0.55 3.67; H6 2.94 0.61 3.07; H7 2.91 -0.94 4.94; H8 2.30 -1.71 2.73; H(l) 4.96 1.70 2.78; H(l) 4.69 -2.18 2.04; C(l) 0.60 3.70 3.27"}, "notes": ["Some of the clean face's values are from a cell of another width.", "Si2H6* is bound differently on the clean face (Si to 2 Ni and 1 Si; H to 1 Ni (×2)), so the two faces' values are of unlike states."], "doubts": ["Some of these results are doubtful; see the notes after them."], "notes_on_the_results": {"doubts": ["In rev-vdW-DF2 3 of 5 starts of Si2H6* on the clean face didn't stay as they were. The lowest of those became SiH3SiH2* + H*, 0.91 eV below the given state, which may be short-lived."]}, "run_times": ["a search for a fragment's layers with the learned potential PET-MAD (200 atoms): 2,948 s on 16 vCPUs (AMD EPYC).", "anneals by molecular dynamics, and relaxations with a learned potential, and not DFT (168 atoms): 89 s on one shared H100.", "relaxations with a learned potential, and not DFT, 2 runs (168 to 176 atoms): 2 s each on one shared H100.", "rev-vdW-DF2 relaxation of a slab in our DFT code, 9 runs (168 to 176 atoms): 301 to 1,059 s each on 16 vCPUs (AMD EPYC, Intel Xeon).", "rev-vdW-DF2 single point on a slab in our DFT code, with a search for lower electronic states, 7 runs (168 to 176 atoms): 46 to 1,827 s each on 16 vCPUs (AMD EPYC, Intel Xeon).", "a search for a fragment's poses with the learned potential PET-MAD (128 atoms): 842 s on 16 vCPUs (Intel Xeon).", "a search for a fragment's poses among spectators with the learned potential PET-MAD (176 atoms): 1,787 s on 16 vCPUs (AMD EPYC).", "r²SCAN+rVV10 single point on a slab in our DFT code, with a search for lower electronic states, 4 runs (168 to 176 atoms): 373 to 544 s each on 16 vCPUs (AMD EPYC, Intel Xeon).", "optB88-vdW single point on a slab in our DFT code, with a search for lower electronic states, 4 runs (168 to 176 atoms): 131 to 266 s each on 16 vCPUs (AMD EPYC, Intel Xeon).", "RPBE single point on a slab in our DFT code, with a search for lower electronic states, 4 runs (168 to 176 atoms): 120 to 162 s each on 16 vCPUs (AMD EPYC, Intel Xeon).", "rev-vdW-DF2 force constants of an adsorbate by finite differences in our DFT code, 2 runs (176 atoms): 663 to 682 s each on 16 vCPUs (AMD EPYC).", "rev-vdW-DF2 relaxation with a molecule's height held in our DFT code, with the learned potential PET-MAD choosing the steps, 2 runs (176 atoms): 314 to 329 s each on 16 vCPUs (AMD EPYC, Intel Xeon)."]}